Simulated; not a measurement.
{"subject": "Segregation of Mg in place of Ti to the (113) twin boundary of TiSi2 (C54)", "series": ["Guests in place of Ti at the (113) twin boundary of TiSi2 (C54), in which the guest changes", "Mg in place of Ti at the grain boundaries of TiSi2 (C54), in which the boundary changes"], "method": "Plane-wave PAW r²SCAN, at a cutoff of 360 eV, with no spin–orbit coupling, zero-point energy or entropy. The periodic cell has 144 sites and one guest for every 0.72 nm² of the boundary, 8.3 Å from its images. Its size is fixed, and its second boundary, whose atoms are held, is 14.3 Å away. The learned potential PET-MAD proposed forms at the boundary from 43 starts. r²SCAN relaxed 6 of those forms, mostly the likeliest to be lowest. The perfect crystal, in a cell of 96 sites, was searched likewise. Throughout, the perfect crystal included, the guest replaces one Ti atom. It may prefer another sort of site, which isn't compared here. A guest beside a vacancy wasn't tried, and a large one may lie lower there. Relaxations ran to 0.015 eV/Å, looser than the program's default, on 5 k-points with a Gaussian smearing of 0.25 eV. Each energy is a single point on 28 k-points, at a smearing of 0.15 eV, with a search for lower electronic states, extrapolated to no smearing. In those the program solves a few k-points and interpolates to the rest, which isn't its default, and the search's trials take a coarser mesh. The other cells' meshes are about as dense. The other methods are such single points on r²SCAN's lowest structures, scaled to their own volume of TiSi2: PBEsol (330 eV, lengths × 0.996) and RPBE (330 eV, lengths × 1.0114). Neighbours are an element's atoms up to 1.25 times as far as its nearest. A segregation energy is a form's energy less that of the guest's lowest form in the perfect crystal, so a negative one means that the boundary binds it. Whether the guest would dissolve or precipitate isn't tested.", "known_errors": "In our tests on 6 cases in conducting compounds, twice the area moved the lowest segregation energy by 0.03 eV on average (3% of the mean size, and at most 0.05 eV), and the change in the work of separation by 0.02 eV on average (2% of the mean size, and at most 0.03 eV). Harder searches on other potentials found a form over 0.05 eV lower, in the bulk or at the boundary, in 1 of 20 random cases, and on the faces in 1 of 20. The wider cells were of NiAl, RuAl and TiN, the searches were in those, ZrN and TaN, and neither had a silicide or an antisite.", "lab_check": "Too few measurements could be compared to pass or fail our segregation energies in conducting compounds. Against the only one, a loosely measured free energy in NiAl, r²SCAN bound the guest too strongly, by 438% of the measured size.", "clean_boundary": {"method": "r²SCAN", "crystal": "C54", "disorientation_deg": 68.98, "energy_J_m2": 1.369, "excess_volume_A": 0.21, "work_of_separation_J_m2": 2.84, "roomiest_hole_radius_A": 2.13, "roomiest_hole_radius_in_the_bulk_A": 1.74, "repeat_in_coincidence_cells": 1, "found_by": "A search of 7,218 trials on interatomic potentials, ranked by the learned PET-MAD, varied the grains' slide, the boundary's number of atoms and its repeat, at the crystal's composition. r²SCAN relaxed the lowest candidates, and this is the lowest of those that ended soundly, or the simplest that ties with it. Another form lies within 3% of its energy."}, "in_the_perfect_crystal": [{"form": "in place of Ti", "r²SCAN": {"site_without_the_guest": {"neighbours": "10 Si at a mean 2.67 Å and 4 Ti at a mean 3.19 Å", "Voronoi_volume_A3": 14.0}, "guest_to_neighbours_A": {"Si": [2.63, 2.63, 2.63, 2.63, 2.84, 2.84, 2.84, 2.84, 2.89, 2.89], "Ti": [3.2, 3.2, 3.2, 3.2]}, "guest_Voronoi_volume_A3": 15.4, "largest_move_of_the_host_A": 0.11, "guest_Bader_charge_e": 1.62}}], "at_the_boundary": [{"form": "in place of Ti, 1.2 Å from the plane", "such_places_per_nm2": 2.79, "r²SCAN": {"site_without_the_guest": {"neighbours": "8 Si at a mean 2.63 Å and 4 Ti at a mean 3.24 Å", "Voronoi_volume_A3": 15.1}, "guest_to_neighbours_A": {"Si": [2.6, 2.68, 2.7, 2.76, 2.77, 2.77, 2.85, 3.05], "Ti": [3.15, 3.2, 3.28, 3.39, 3.91]}, "guest_Voronoi_volume_A3": 17.3, "largest_move_of_the_host_A": 0.33, "guest_Bader_charge_e": 1.59, "segregation_energy_eV": -1.37}}, {"form": "in place of Ti, 1.3 Å from the plane (the roomiest site)", "such_places_per_nm2": 2.79, "r²SCAN": {"site_without_the_guest": {"neighbours": "8 Si at a mean 2.66 Å and 5 Ti at a mean 3.24 Å", "Voronoi_volume_A3": 15.9}, "guest_to_neighbours_A": {"Si": [2.58, 2.64, 2.66, 2.69, 2.73, 2.94, 3.0, 3.07], "Ti": [3.08, 3.14, 3.14, 3.25, 3.46]}, "guest_Voronoi_volume_A3": 17.1, "largest_move_of_the_host_A": 0.15, "guest_Bader_charge_e": 1.6, "segregation_energy_eV": -0.95}}, {"form": "in place of Ti, 0.5 Å from the plane", "such_places_per_nm2": 2.79, "r²SCAN": {"site_without_the_guest": {"neighbours": "10 Si at a mean 2.72 Å and 4 Ti at a mean 3.29 Å", "Voronoi_volume_A3": 15.3}, "guest_to_neighbours_A": {"Si": [2.69, 2.7, 2.73, 2.74, 2.76, 2.77, 2.79, 2.9, 2.93, 3.06], "Ti": [3.21, 3.35, 3.39, 3.43]}, "guest_Voronoi_volume_A3": 16.8, "largest_move_of_the_host_A": 0.22, "guest_Bader_charge_e": 1.62, "segregation_energy_eV": -0.83}}, {"form": "in place of Ti, 2.0 Å from the plane", "such_places_per_nm2": 2.79, "r²SCAN": {"site_without_the_guest": {"neighbours": "10 Si at a mean 2.67 Å and 3 Ti at a mean 3.16 Å", "Voronoi_volume_A3": 14.3}, "guest_to_neighbours_A": {"Si": [2.54, 2.56, 2.64, 2.68, 2.73, 2.74, 2.8, 2.85, 2.89, 3.13], "Ti": [3.03, 3.05, 3.22]}, "guest_Voronoi_volume_A3": 15.2, "largest_move_of_the_host_A": 0.15, "guest_Bader_charge_e": 1.61, "segregation_energy_eV": -0.51}}, {"form": "in place of Ti, 3.5 Å from the plane", "such_places_per_nm2": 2.79, "r²SCAN": {"site_without_the_guest": {"neighbours": "10 Si at a mean 2.67 Å and 4 Ti at a mean 3.21 Å", "Voronoi_volume_A3": 14.0}, "guest_to_neighbours_A": {"Si": [2.53, 2.59, 2.62, 2.69, 2.78, 2.83, 2.84, 2.91, 2.94, 3.01], "Ti": [3.07, 3.26, 3.29, 3.32]}, "guest_Voronoi_volume_A3": 15.4, "largest_move_of_the_host_A": 0.26, "guest_Bader_charge_e": 1.62, "segregation_energy_eV": -0.24}}, {"form": "in place of Ti, 2.9 Å from the plane (the tightest site)", "such_places_per_nm2": 2.79, "r²SCAN": {"site_without_the_guest": {"neighbours": "10 Si at a mean 2.65 Å and 4 Ti at a mean 3.19 Å", "Voronoi_volume_A3": 13.8}, "guest_to_neighbours_A": {"Si": [2.53, 2.62, 2.63, 2.78, 2.79, 2.8, 2.81, 2.87, 2.9], "Ti": [3.03, 3.17, 3.28, 3.35]}, "guest_Voronoi_volume_A3": 16.2, "largest_move_of_the_host_A": 1.43, "guest_Bader_charge_e": 1.61, "segregation_energy_eV": -0.2}}], "lowest_form": {"segregation_energy_eV": {"r²SCAN": -1.37, "PBEsol": -1.33, "RPBE": -1.24}, "agreement": "The methods agree on the sign. In r²SCAN, PBEsol and RPBE the boundary binds the guest. They span 0.13 eV, or 9% of the largest."}, "cohesion": {"method": "The cell is parted at a weak cut, though not the weakest, by 13 Å of vacuum, with a dipole correction, and relaxed. The change in the work of separation is the guest's energy on the faces less that in its lowest form at the boundary (Rice and Wang's measure), so a positive one strengthens it and a negative one embrittles it. This is ideal brittle parting, with no plasticity, and it matters only as far as the guest gathers there. r²SCAN relaxed 3 of the potential's forms on the faces.", "lab_check": "Too few measurements could be compared to pass or fail our changes to cohesion in conducting compounds. r²SCAN had the right sign for 0 of 2 guests that mechanical tests find to strengthen NiAl's boundaries, or for 2 of 2 with the guest left where the cut finds it. No other compound was checked.", "doubts": ["Some of these results are doubtful; see the notes after them."], "with_the_guest_in_its_lowest_form_on_or_just_under_either_face": {"form": "in place of Ti, 0.1 Å beneath the outermost plane of a face that ends in Si", "r²SCAN": {"site_without_the_guest": {"neighbours": "6 Si at a mean 2.63 Å and 2 Ti at a mean 3.12 Å"}, "guest_off_that_site_A": 0.39, "guest_to_neighbours_A": {"Si": [2.63, 2.74, 2.77, 2.81, 3.0, 3.0], "Ti": [3.33, 3.34]}, "largest_move_of_the_host_A": 0.17, "guest_Bader_charge_e": 1.5, "change_in_work_function_eV": -0.07, "segregation_energy_eV": -2.76}, "change_in_work_of_separation_eV_per_guest": {"r²SCAN": -1.4, "PBEsol": -1.52, "RPBE": -1.3}, "at_this_coverage": {"r²SCAN": {"J_m2": -0.31, "percent_of_the_clean_work": -11.0}}, "agreement": "The methods agree on the sign. In r²SCAN, PBEsol and RPBE it lowers the work of this parting, which may not be the easiest. They span 0.22 eV, or 14% of the largest."}, "with_the_guest_left_where_that_cut_finds_it": {"form": "in place of Ti, 0.6 Å beneath the outermost plane of a face that ends in Si, though open to the vacuum", "r²SCAN": {"site_without_the_guest": {"neighbours": "7 Si at a mean 2.66 Å and 3 Ti at a mean 3.19 Å"}, "guest_off_that_site_A": 0.42, "guest_to_neighbours_A": {"Si": [2.63, 2.66, 2.81, 2.85, 2.87, 2.94, 3.21], "Ti": [3.29, 3.42, 3.47]}, "largest_move_of_the_host_A": 0.39, "guest_Bader_charge_e": 1.55, "change_in_work_function_eV": -0.01, "segregation_energy_eV": -2.18}, "change_in_work_of_separation_eV_per_guest": {"r²SCAN": -0.81, "PBEsol": -0.87, "RPBE": -0.77}, "at_this_coverage": {"r²SCAN": {"J_m2": -0.18, "percent_of_the_clean_work": -6.4}}, "agreement": "The methods agree on the sign. In r²SCAN, PBEsol and RPBE it lowers the work of this parting, which isn't the easiest. They span 0.10 eV, or 11% of the largest."}, "notes_on_the_results": {"doubts": ["So its faces are metastable, and the value of a guest that disturbs them is unsure by up to about 0.5 eV."]}}, "structure": {"about": "The lowest form at the boundary, relaxed in r²SCAN, in Å, from the guest outwards. The boundary is normal to z.", "cell": [[9.515, 0.0, 0.0], [3.6, 7.522, 0.0], [0.0, 0.0, 28.52]], "atoms": "Mg 0.00 0.00 0.00; Si 1.46 -0.78 2.01; Si 0.19 2.41 -1.15; Si 0.22 0.11 -2.69; Si -2.42 1.16 0.63; Si 0.15 -2.22 -1.65; Si -2.36 -1.16 -0.87; Si 2.58 1.04 0.62; Si 2.71 -1.21 -0.72; Ti -2.23 1.25 -1.83; Ti -0.93 -1.70 2.55; Ti 1.32 -2.94 0.62; Si 0.20 2.39 2.24; Ti 2.56 1.23 -1.85; Si -3.27 -0.79 1.87; Si 0.24 0.09 3.88; Ti -2.07 1.19 3.09; Si -2.01 3.45 -0.53; Si -2.25 -0.97 -3.41; Ti 2.69 1.19 3.07; Si 2.48 -0.97 -3.33; Si 2.63 3.46 -0.53; Si -2.21 3.44 1.74; Si -0.99 3.03 -3.25; Ti -3.36 -3.03 0.59; Si 2.54 3.44 1.73; Si 1.44 -2.96 3.26; Si 1.31 1.95 -4.00; Ti -4.64 0.05 -0.10; Ti 0.14 -2.13 -4.18; Ti -2.25 -3.31 -2.49; Ti 3.81 -1.66 2.42; Ti 2.52 -3.34 -2.44; Ti -1.03 0.79 -4.78; Si -2.16 -1.10 4.66; Si -4.58 0.14 -2.65; Si -4.65 -2.14 -1.61; Si 2.61 -1.12 4.61; Ti 0.24 2.43 4.84; Si -3.31 -2.90 3.27; Si 4.92 2.42 -1.02; Si -3.45 1.94 -3.98; Si 1.37 -0.37 -5.54; Si 3.78 3.02 -3.22; Si 4.94 2.32 2.05; Ti 0.24 -2.21 5.42; Si -2.16 3.54 4.14; Si -4.48 0.04 3.86; Si 2.58 3.54 4.14; Ti 3.71 0.78 -4.77; Si -2.10 1.24 5.62; Si 2.65 1.23 5.61; Si -2.21 -3.28 -5.01; Si 0.20 0.14 6.40; Si 2.55 -3.27 -4.98; Si -3.40 -0.36 -5.56; Si -1.08 -1.46 -6.32; Ti -4.62 -2.12 -4.18; Si -1.06 3.14 -5.75; Ti 1.34 1.99 -6.54; Ti 5.00 2.41 4.77; Ti -4.52 -2.21 5.43; Si -2.15 -3.36 6.25; Si -1.01 0.85 -7.33; Si 3.67 -1.46 -6.31; Si 3.69 3.14 -5.74; Si 2.60 -3.37 6.24; Ti -2.16 -1.00 7.18; Ti -3.42 2.00 -6.53; Si -0.99 3.06 6.98; Ti 2.60 -1.00 7.16; Ti 1.32 -2.63 -7.11; Si -4.56 0.14 6.38; Ti 1.42 1.90 7.75; Si 1.32 -0.26 -8.04; Si 0.23 -2.16 7.96; Si 3.75 0.85 -7.32; Ti -3.44 -2.62 -7.12; Si 3.78 3.04 6.95; Si -0.93 0.76 8.54; Ti -3.34 1.90 7.75; Si -3.43 -0.25 -8.04; Si -2.20 3.76 -7.90; Ti -1.07 -1.41 -8.86; Si 0.12 2.67 -8.67; Si 2.57 3.76 -7.90; Si 3.82 0.75 8.54; Si 1.37 -0.36 9.29; Si -4.52 -2.16 7.97; Si -2.21 -3.26 8.74; Si 2.55 -3.26 8.74; Ti 3.68 -1.41 -8.86; Ti -2.23 1.48 -9.49; Si -3.39 -0.36 9.30; Ti 2.53 1.48 -9.49; Ti -0.96 3.11 9.51; Si 1.32 -2.50 -9.65; Si 0.19 0.35 -10.15; Ti -0.99 -1.50 10.11; Si 4.87 2.66 -8.67; Si -3.43 -2.50 -9.65; Si 1.44 1.94 10.29; Ti 3.79 3.10 9.50; Ti 3.77 -1.50 10.11; Si -3.32 1.95 10.29; Si -1.08 -3.68 -10.40; Si -4.57 0.35 -10.15; Si -1.02 0.86 11.06; Si -2.26 -0.70 -11.03; Si 1.41 -2.67 10.92; Si 2.50 -0.70 -11.03; Ti 0.09 2.71 -11.20; Si 3.74 0.87 11.05; Si -3.35 -2.66 10.92; Ti 1.41 -0.32 11.82; Ti 0.14 -1.96 -11.83; Ti -3.35 -0.32 11.83; Si -2.20 3.75 11.63; Si -2.19 1.55 -12.17; Si 2.56 3.75 11.63; Si -5.84 -3.68 -10.40; Ti 4.85 2.71 -11.20; Si 2.57 1.55 -12.17; Si 0.25 0.46 -12.54; Ti 0.21 2.65 12.43; Si -0.98 -1.51 12.67; Ti -4.62 -1.96 -11.83; Si -2.27 -2.86 -12.36; Si 2.49 -2.86 -12.36; Si 3.77 -1.51 12.68; Si -4.51 0.46 -12.54; Si -2.20 1.49 13.22; Si 2.56 1.49 13.22; Ti 4.96 2.65 12.43; Si 0.04 0.42 13.72; Si 1.25 -2.46 13.57; Ti -2.20 -0.65 -13.66; Ti 2.55 -0.65 -13.66; Si 0.19 2.86 -13.66; Si -3.51 -2.46 13.57; Si 4.80 0.42 13.72; Ti -1.00 -3.71 14.16; Si 4.94 2.86 -13.66; Ti -5.76 -3.71 14.16"}, "run_times": ["relaxations with the learned potential PET-MAD, which propose the guest's sites, 3 runs (96 to 144 atoms): 52 to 329 s each on 16 vCPUs (AMD EPYC, Intel Xeon).", "r²SCAN relaxation, 17 runs (96 to 144 atoms): 70 to 416 s each on 8 vCPUs (AMD EPYC, AMD EPYC 9755, Intel Xeon).", "r²SCAN single point, with a search for lower electronic states, in the DFT code, 2 runs (96 atoms): 284 to 456 s each on 8 vCPUs (AMD EPYC).", "PBEsol stresses of the perfect crystal, for its lattice, in the DFT code (6 atoms): 76 s on 16 vCPUs (AMD EPYC).", "PBEsol single point, with a search for lower electronic states, in the DFT code, 2 runs (96 atoms): 204 to 220 s each on 8 vCPUs (AMD EPYC, Intel Xeon).", "RPBE stresses of the perfect crystal, for its lattice, in the DFT code (6 atoms): 59 s on 16 vCPUs (AMD EPYC).", "RPBE single point, with a search for lower electronic states, in the DFT code, 2 runs (96 atoms): 129 to 164 s each on 8 vCPUs (AMD EPYC, Intel Xeon).", "r²SCAN single point, with a search for lower electronic states, in the DFT code (144 atoms): 31 s on one H200.", "r²SCAN single point, with a search for lower electronic states, in the DFT code, 8 runs (144 atoms): 271 to 1,180 s each on 16 vCPUs (AMD EPYC, Intel Xeon).", "PBEsol single point, with a search for lower electronic states, in the DFT code, 3 runs (144 atoms): 303 to 350 s each on 16 vCPUs (AMD EPYC, AMD EPYC 9755).", "PBEsol single point, with a search for lower electronic states, in the DFT code (144 atoms): 20 s on one H200.", "RPBE single point, with a search for lower electronic states, in the DFT code, 3 runs (144 atoms): 255 to 520 s each on 16 vCPUs (AMD EPYC, AMD EPYC 9755).", "RPBE single point, with a search for lower electronic states, in the DFT code, 2 runs (144 atoms): 18 to 22 s each on one H200.", "r²SCAN single point, with a search for lower electronic states, in the DFT code (144 atoms): 60 s on one H100.", "PBEsol single point, with a search for lower electronic states, in the DFT code (144 atoms): 24 s on one H100."]}